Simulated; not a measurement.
{"material": "amorphous Ti₆₄Nb₂₂Hf₁₄ oxide", "family": "optical oxide films and glasses", "design": {"base": "Ti", "second": "Hf", "second_percent": 14, "third": "Nb", "third_percent": 22, "fourth": null, "fourth_percent": 0}, "nominal_atomic_percent": {"Hf": 4.5, "Nb": 7.07, "O": 67.85, "Ti": 20.58}, "method": "One cell of this glass, which learned potentials quenched from the melt and DFT then relaxed. One cell's values scatter about the glass's. Springs kept the hot anions from pairing. So fast a quench leaves more disorder than a real glass has, and the composition may really crystallise or unmix. VASP then calculated the cells in r²SCAN+rVV10 at one k-point, without spin. A cell counts as relaxed if no force is over 0.15 eV/Å. A learned potential proposes how the ions follow a strain or a field, and directions in which it slides are pinned. That can leave one cell's modulus a fifth too high. The moduli are Voigt's averages, an upper bound. Neighbours are counted within 1.32 times the cation's usual distance to its three nearest anions, and their means are over the cations. The mean bond length averages each kind of bond's median. The formation energy is from the elements' crystals and molecules, whose runs had their own cutoff and k-meshes, with no correction. The electrons' responses are plain r²SCAN's. The spectrum is of independent electrons on a finer mesh, with the empty bands raised by HSE06's shift. Tauc's line is fitted where α is 30,000 to 200,000 per cm, and no gap is given where it ends well below the cells' lowest transitions. The index is at 633 nm, from ε∞ in a finite field, with that spectrum's dispersion.", "check_against_measurements": {"summary": "Against measurements on dense films and bulk glasses of oxides and oxynitrides, this method's mean error, and its root-mean-square error in a change, were: density 1% low and 5% (45 cases); Young's modulus 18% low and 21% (29 cases); index 1% high and 3% (34 cases); dielectric constant κ 3% low and 37% (76 cases); Tauc gap 13% low and 23% (31 cases, and 1 with no value). Over amorphous materials of all sorts, they were 1% high and 2% for 50 bond lengths, and 1% high and 13% for 53 coordination numbers. No formation energy or thermal conductivity was compared.", "properties": {"density": {"bar": "met", "least_change_taken_as_resolved": "12%"}, "Young's modulus": {"bar": "missed, with an error in a change of 21% (23% among films), against a bar of 11% and 64% for predicting no change", "least_change_taken_as_resolved": "26%"}, "refractive index": {"bar": "missed, with an error in a change of 4.1% among films, against a bar of 3.5% and 19% for predicting no change", "least_change_taken_as_resolved": "7%"}, "dielectric constant κ": {"bar": "missed, with an error in a change of 37% (45% among films), against a bar of 15% and 90% for predicting no change", "least_change_taken_as_resolved": "57%"}, "Tauc gap": {"bar": "missed, with an error in a change of 23%, against a bar of 9% and 39% for predicting no change", "least_change_taken_as_resolved": "26%"}, "mean bond length": {"bar": "missed, with an error in a change of 2.7% among films, against a bar of 2% and 22% for predicting no change", "least_change_taken_as_resolved": "4%"}, "mean coordination number": {"bar": "missed, with an error in a change of 13% (15% among films), against a bar of 10% and 69% for predicting no change", "least_change_taken_as_resolved": "17%"}}}, "atoms_in_the_cell": {"Hf": 4, "Nb": 8, "O": 68, "Ti": 20}, "density_g_per_cm3": 4.798, "youngs_modulus_gpa": 116.655, "mean_coordination": 5.781, "mean_bond_length_angstrom": 1.974, "formation_energy_ev_per_atom": -3.229, "bulk_modulus_gpa": 90.186, "shear_modulus_gpa": 45.411, "failures": [], "structure_from_the_learned_potential": {"cubic_cell_side_angstrom": 10.65, "positions_angstrom": {"Hf": [[6.198, 10.058, 1.46], [7.301, 5.459, 10.308], [7.832, 3.926, 7.445], [2.552, 2.513, 7.823]], "Nb": [[4.602, 5.288, 7.94], [10.508, 2.075, 2.68], [1.802, 7.829, 0.768], [2.384, 0.782, 1.025], [9.008, 0.215, 7.783], [6.344, 7.048, 3.053], [0.193, 9.256, 3.296], [7.739, 2.193, 0.03]], "O": [[7.322, 8.308, 2.005], [10.594, 6.3, 7.573], [5.213, 5.468, 9.704], [6.197, 6.191, 1.243], [1.989, 10.575, 2.718], [7.135, 7.643, 10.047], [0.498, 2.369, 7.991], [4.527, 6.229, 2.975], [4.072, 1.314, 1.592], [7.453, 9.884, 8.372], [10.252, 0.524, 6.17], [2.01, 6.402, 5.846], [2.36, 9.684, 0.333], [4.688, 9.04, 2.43], [8.196, 3.751, 9.484], [2.177, 1.818, 9.836], [1.117, 6.063, 1.416], [4.546, 5.231, 5.594], [6.691, 1.582, 9.156], [5.785, 3.906, 7.469], [6.408, 8.226, 4.566], [9.251, 1.271, 9.512], [6.525, 2.867, 3.492], [4.103, 3.984, 1.136], [2.374, 0.745, 6.675], [9.03, 2.439, 4.38], [8.593, 2.033, 7.127], [9.999, 0.256, 3.14], [9.411, 8.213, 9.467], [8.055, 10.076, 0.491], [6.709, 3.738, 0.776], [3.02, 4.446, 8.248], [1.722, 2.602, 2.4], [1.73, 8.565, 7.349], [0.783, 2.068, 4.496], [0.079, 10.151, 8.306], [10.424, 8.578, 1.435], [7.876, 10.518, 5.743], [9.539, 4.147, 6.284], [6.369, 1.412, 1.135], [5.061, 9.908, 6.991], [7.582, 5.809, 3.517], [4.219, 3.166, 3.594], [9.364, 8.48, 4.145], [1.368, 3.68, 6.121], [5.256, 10.061, 10.271], [1.136, 7.425, 9.76], [1.268, 9.41, 4.868], [3.977, 0.074, 4.577], [3.467, 7.101, 0.457], [8.967, 6.073, 0.669], [9.965, 4.096, 2.771], [9.993, 5.862, 4.687], [6.918, 7.843, 6.765], [0.151, 3.781, 10.562], [6.947, 0.171, 3.257], [7.746, 5.889, 8.273], [4.491, 7.14, 7.498], [0.44, 1.15, 0.895], [7.2, 4.276, 5.472], [4.3, 1.383, 8.104], [9.28, 8.614, 6.972], [2.191, 4.859, 3.835], [5.989, 1.727, 5.678], [3.829, 8.025, 4.887], [1.934, 8.116, 2.802], [8.948, 2.182, 1.458], [3.671, 2.71, 5.88]], "Ti": [[5.438, 3.474, 5.062], [0.273, 2.134, 9.876], [3.292, 6.151, 4.627], [5.651, 0.177, 8.752], [7.408, 1.334, 4.423], [5.157, 8.258, 6.24], [10.411, 2.414, 6.08], [1.151, 10.097, 6.59], [4.312, 0.869, 6.126], [0.493, 5.455, 6.089], [4.463, 5.712, 1.046], [10.39, 5.04, 1.186], [7.87, 7.826, 8.41], [3.3, 9.34, 3.538], [2.386, 3.158, 4.228], [5.272, 2.789, 1.949], [8.693, 8.442, 0.549], [0.289, 7.965, 8.256], [8.13, 8.775, 5.501], [8.794, 4.556, 4.354]]}}, "structure_relaxed_by_dft": {"cubic_cell_side_angstrom": 10.663, "positions_angstrom": {"Hf": [[6.209, 10.074, 1.47], [7.298, 5.469, 10.322], [7.846, 3.937, 7.448], [2.562, 2.502, 7.855]], "Nb": [[4.615, 5.284, 7.949], [10.524, 2.078, 2.669], [1.796, 7.855, 0.772], [2.402, 0.798, 1.044], [8.996, 0.215, 7.778], [6.358, 7.046, 3.046], [0.19, 9.277, 3.29], [7.747, 2.2, 0.023]], "O": [[7.328, 8.316, 2.002], [10.591, 6.349, 7.564], [5.222, 5.453, 9.719], [6.197, 6.209, 1.241], [1.98, 10.586, 2.724], [7.138, 7.644, 10.048], [0.509, 2.359, 8.01], [4.543, 6.234, 2.982], [4.096, 1.288, 1.622], [7.457, 9.888, 8.382], [10.264, 0.538, 6.179], [2.017, 6.403, 5.856], [2.35, 9.699, 0.352], [4.695, 9.057, 2.439], [8.182, 3.758, 9.486], [2.184, 1.818, 9.86], [1.089, 6.087, 1.417], [4.553, 5.235, 5.597], [6.689, 1.568, 9.175], [5.793, 3.902, 7.462], [6.42, 8.23, 4.561], [9.259, 1.274, 9.518], [6.561, 2.875, 3.492], [4.113, 3.979, 1.171], [2.37, 0.761, 6.679], [9.049, 2.456, 4.399], [8.594, 2.038, 7.135], [10.004, 0.274, 3.156], [9.406, 8.216, 9.48], [8.067, 10.09, 0.49], [6.717, 3.747, 0.785], [3.027, 4.446, 8.25], [1.742, 2.581, 2.393], [1.735, 8.593, 7.361], [0.789, 2.079, 4.491], [0.069, 10.161, 8.312], [10.434, 8.599, 1.438], [7.885, 10.552, 5.771], [9.56, 4.153, 6.3], [6.391, 1.417, 1.145], [5.084, 9.917, 6.979], [7.605, 5.803, 3.504], [4.24, 3.14, 3.617], [9.374, 8.502, 4.145], [1.372, 3.681, 6.133], [5.271, 10.076, 10.294], [1.137, 7.457, 9.766], [1.266, 9.431, 4.87], [3.953, 0.072, 4.593], [3.454, 7.091, 0.469], [8.965, 6.078, 0.675], [9.993, 4.092, 2.773], [10.021, 5.861, 4.692], [6.941, 7.855, 6.757], [0.136, 3.779, 10.577], [6.953, 0.165, 3.273], [7.746, 5.892, 8.271], [4.524, 7.135, 7.495], [0.443, 1.149, 0.902], [7.216, 4.265, 5.471], [4.305, 1.363, 8.107], [9.274, 8.672, 6.974], [2.216, 4.848, 3.83], [5.989, 1.728, 5.671], [3.837, 8.028, 4.886], [1.929, 8.133, 2.807], [8.963, 2.195, 1.447], [3.686, 2.716, 5.91]], "Ti": [[5.441, 3.485, 5.083], [0.266, 2.125, 9.899], [3.293, 6.16, 4.635], [5.661, 0.161, 8.763], [7.427, 1.348, 4.429], [5.177, 8.262, 6.234], [10.435, 2.423, 6.095], [1.15, 10.12, 6.586], [4.324, 0.87, 6.138], [0.486, 5.463, 6.111], [4.462, 5.71, 1.052], [10.389, 5.047, 1.183], [7.877, 7.823, 8.413], [3.305, 9.354, 3.544], [2.395, 3.154, 4.243], [5.304, 2.787, 1.97], [8.701, 8.455, 0.549], [0.285, 8.011, 8.273], [8.131, 8.807, 5.487], [8.808, 4.558, 4.344]]}}, "run_times": ["melt and quench on the learned potential PET-MAD-S 1.6 (with VASP's single points, to correct its pressure), 6 runs (99 to 103 atoms): 9,318 to 10,153 s each on 4 vCPUs (AMD EPYC).", "r²SCAN+rVV10 relaxation in VASP, 6 runs (99 to 103 atoms): 413 to 1,460 s each on 16 vCPUs (AMD EPYC, Intel Xeon).", "r²SCAN response to a field in VASP, 4 runs (99 to 103 atoms): 1,670 to 3,171 s each on 16 vCPUs (AMD EPYC, Intel Xeon).", "r²SCAN response to a field in VASP (again, by damped steps, as the Born charges had missed their sum rule) (103 atoms): 3,724 s on 16 vCPUs (Intel Xeon).", "r²SCAN+rVV10 force constants in VASP, 4 runs (99 to 103 atoms): 898 to 1,742 s each on 16 vCPUs (AMD EPYC).", "r²SCAN+rVV10 elastic constants in VASP, 6 runs (99 to 103 atoms): 1,043 to 2,663 s each on 16 vCPUs (AMD EPYC, Intel Xeon).", "HSE06 levels in VASP, 4 runs (99 to 103 atoms): 226 to 417 s each on 16 vCPUs (AMD EPYC, Intel Xeon).", "r²SCAN optical spectrum in VASP, 4 runs (99 to 103 atoms): 618 to 1,084 s each on 16 vCPUs (AMD EPYC, Intel Xeon)."]}